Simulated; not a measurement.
{"formula": "Ba3Cu2O6", "space_group": "I4/mmm", "property": "plasma frequency and Fermi velocity", "method": {"name": "r²SCAN", "program": "The DFT code and BoltzTraP2 26.3.1", "known_error": "In our tests on 28 metals, its plasma frequencies missed the measured ones by 13% in the median and were mostly too high, most of all in the magnets Fe and FeSn, at 1.7 and 2.6 times the measured."}, "notes": ["BoltzTraP2 interpolated the bands from 335 irreducible k-points. The sums over the Fermi surface are at 300 K, without spin–orbit coupling. The plasma frequency is Drude's, unscreened. All electrons are taken to have one mean free path λ, which isn't calculated. Correlations that make electrons heavier are left out.", "These are the figures of the magnetic order that is given, and can change much with that order.", "The remaining notes are on the crystal's structure and ground state.", "Without a U, r²SCAN can turn an insulating oxide or halide with moments into a metal.", "r²SCAN can give a metal moments that are too large, or that the real one lacks, and can choose the wrong order."], "caution": "Some of these results are doubtful; see the notes after them.", "values": {"plasma_frequency_eV": 1.22, "rms_fermi_velocity_1e5_m_per_s": 2.16, "resistivity_times_mean_free_path_1e-16_ohm_m2": 73.4, "lowest_plasma_frequency_eV": 0.44, "highest_plasma_frequency_eV": 1.46, "resistivity_times_mean_free_path_along_best_axis_1e-16_ohm_m2": 51.7, "resistivity_times_mean_free_path_along_worst_axis_1e-16_ohm_m2": 455}, "structure": {"cell": {"a": 3.965, "c": 21.321}, "sites": [["Ba", "2a", 0, 0, 0], ["Ba", "4e", 0, 0, 0.1801], ["Cu", "4e", 0, 0, 0.3982], ["O", "4e", 0, 0, 0.3072], ["O", "8g", 0, 0.5, 0.0887]], "relaxed_in": "r²SCAN", "starting_structure": "a calculated one from the Alexandria database"}, "ground_state": {"method": "r²SCAN", "program": "dft", "energy_above_hull_meV_per_atom": 89, "magnetic_order": "antiferromagnetic"}, "notes_on_the_results": {"notes": ["The plasma frequency is 1.46 eV in the ab plane and 0.44 along c, with a root mean square of 1.22. On their own k-mesh, these sums have 0.19 states per eV and atom at the Fermi level.", "The resistivity times λ is 51.7 × 10⁻¹⁶ Ω m² in the ab plane and 455 along c, with a harmonic mean of 73.4.", "In this method it has few carriers, whose number rests on a slight overlap of the bands, so these figures are only rough."]}, "run_times": {"this_property": ["r²SCAN single point with band energies, 5 runs (22 atoms, 280 k-points, spin-polarised): from 42 s (bands at 56 k-points) to 85 s (bands at 320 k-points) on 16 vCPUs (AMD EPYC), summing to 5.2 min.", "BoltzTraP2, band interpolation and Boltzmann transport, 3 runs (22 atoms, 12 bands): from 2 s (132 irreducible k-points) to 3 s (335 irreducible k-points) on 4 vCPUs (AMD EPYC), summing to 8 s.", "Together these used 85 vCPU-minutes."]}}